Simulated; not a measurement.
{"formula": "Ca3(PO4)2", "space_group": "R-3m", "property": "point defect", "of": {"defect": "F on O's site", "site": ["O", "6c", 0, 0, 0.3233]}, "method": {"name": "r²SCAN supercell at one k-point, searched from several starting structures in PBEsol, corrected for its size, and set against HSE06's band edges", "program": "VASP 6.6.1, with our DFT code for the band edges and the permittivity, and pydefect 0.10.1 for the correction"}, "notes": ["The remaining notes are on the crystal's structure and ground state.", "The measured crystal that matches it was made under high pressure, and may be only metastable at normal pressure.", "A real form can lie above another if it is made at high pressure or temperature. DFT can also misrank two forms, as r²SCAN puts rutile above anatase, and hcp Co above bcc.", "The gap in r²SCAN is typically 20 to 30% too narrow, by our tests."], "caution": "Some of these results are doubtful; see the notes after them.", "structure": {"cell": {"a": 5.245, "c": 18.638}, "sites": [["Ca", "3a", 0, 0, 0], ["Ca", "6c", 0, 0, 0.2032], ["P", "6c", 0, 0, 0.4051], ["O", "6c", 0, 0, 0.3233], ["O", "18h", 0.1602, 0.8398, 0.567]], "relaxed_in": "r²SCAN", "starting_structure": "a measured one from the Crystallography Open Database"}, "values": {"host_band_gap_eV": 7.48, "stable_charges": [1, -1], "transition_levels": [{"charges": "+1/-1", "above_valence_band_eV": 5.01, "below_conduction_band_eV": 2.48}], "formation_energy_with_fermi_level_at_valence_band_top_eV": {"+1": -1.42, "0": 4.27, "-1": 8.59}, "formation_energy_with_fermi_level_in_mid_gap_eV": 2.32, "growth_for_these_energies": {"favours_the_defect": "most", "chemical_potentials_from_elements_at_0_K_eV": {"F": -5.5, "O": -3.58}, "in_equilibrium_with": ["elemental P", "solid Ca₂P₂O₇", "solid Ca₅(PO₄)₃F from the Materials Project"]}}, "ground_state": {"method": "r²SCAN", "program": "our DFT code", "energy_above_hull_meV_per_atom": 15, "magnetic_order": "none"}, "notes_on_the_results": {"notes": ["Charges from +1 to −1 were calculated, in a supercell of 78 atoms whose images lie 10.1 Å apart. There, at one mean-value k-point, away from Γ, VASP relaxed ten defect structures with PBEsol, and then, with r²SCAN, the best at each charge that the defect held. A relaxation stops, often at its first step in the second functional, once it is predicted to gain under 4 meV more in the first or 8 meV in the second, and that gain is counted. One that runs out of steps may have up to 50 meV left. The size correction (after Kumagai and Oba) uses a static permittivity of 9 to 35 by axis. Of two sites it is on the one that is lowest at a charge of +1, by 0.16 eV in PBEsol. Its other charges were started only there, and on another site its levels may differ.", "Aligned by the mean electrostatic potential, HSE06's valence-band top lies 0.82 eV below r²SCAN's, and its conduction-band bottom 0.34 eV above r²SCAN's, whose gap is 6.32 eV with the supercell's settings. Unless it is said below, a deep level stays put while those edges move, so its depth changes by that edge's shift.", "The level (+1/−1) takes more than one electron at once (negative U), and there the charge 0 lies 0.68 eV higher.", "At a charge of +1, it has 1 P at 1.62 Å and 1 Ca at 2.39 Å, where O had 1 P at 1.52 Å and 1 Ca at 2.24 Å. At a charge of −1, it has 2 Ca at 2.10 to 2.18 Å, 1 O at 2.39 Å and 2 P at 2.47 to 2.55 Å, where O had 1 P at 1.52 Å and 1 Ca at 2.24 Å, and lies 1.2 Å off the site.", "F₂ and O₂ are taken as no richer than at 1000 K and 1 bar, and all else is at 0 K. With the Fermi level less than 1.42 eV above the valence-band top its energy is below zero, so it would form until it had pushed the Fermi level back.", "Only the nearest neighbours are listed, so longer bonds may be left out. HSE06 often makes so wide a gap too narrow, by a few tenths of an eV or, in the widest, by over 2 eV, so levels may lie further from one edge or both than is given, and one just inside the true gap may be missed. The edges' error also passes into the formation energies of charged states, and of those with a shallow or localised carrier.", "The remaining notes are on the crystal's structure and ground state.", "The crystal lies 15 meV per atom above another structure of this formula, one from the Materials Project in space group R3."], "on_the_method": {"known_error": "Twenty donors' levels were 0.15 eV from measured ones on average, but the seven deeper than 0.1 eV were 0.4 off and the worst 1.4; formation energies were 0.5 eV off for Schottky and Frenkel pairs, nearly all in halides, and a like calculation of neutral oxygen vacancies was 0.8 eV off."}}, "run_times": {"this_property": ["Our DFT code, r²SCAN single point (13 atoms, 108 k-points): 6 s on 4 vCPUs (Intel Xeon).", "Our DFT code, HSE06 single point with band energies (13 atoms, 36 k-points, bands at 1 k-point): 14 s on 16 vCPUs (AMD EPYC).", "Our DFT code, r²SCAN single point with band energies (13 atoms, 196 k-points, bands at 4 k-points): 7 s on 4 vCPUs (Intel Xeon).", "Our DFT code, r²SCAN DFPT Γ-point phonons, permittivity and Born charges with their ground state (13 atoms, 108 k-points, further k-points of its own for the field's response): 18 s on 16 vCPUs (AMD EPYC).", "pydefect, finite-size charge corrections, 9 runs: 2 to 4 s each on 4 vCPUs, summing to 23 s.", "Its runs, timed or not, include those on the perfect crystal, and any on an element, but not those behind its hull of competing phases."]}}